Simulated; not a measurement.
{"formula": "Gd3UO4Br4", "space_group": "Amm2", "property": "relaxed structure and formation energy", "method": {"name": "r²SCAN+rVV10", "program": "dft", "known_error": "On compounds of Pa to Cm in our tests, with or without rVV10, it missed over 50 measured formation enthalpies by 0.07 to 0.08 eV per atom and 147 volumes by 2.2% on average."}, "notes": ["A learned potential took the relaxation's first steps, and DFT finished it. No distortion of lower symmetry was looked for, except any that an order of spins or orbitals brings, so the crystal may be unstable against one.", "The values with spin–orbit coupling rest on a further run, with no atom moved and the spins started along c. All the others leave it out. With Pa to Cm we haven't tested the coupling's effect on the formation energy, which can differ much between functionals.", "The hull is built from a list of measured and predicted phases of these elements, in the same method. Most of those were relaxed by a learned potential and then loosely by DFT, which in a few left the potential's cell as it was.", "In our tests the cohesive energies of Th to Cm missed by up to 1 eV per atom.", "A label such as Gd1 counts that element's sites, in the structure's order.", "Our list of phases has no other structure of this formula, so none was compared.", "A partly filled 5f shell has several states in r²SCAN, and a calculation can end in one that is up to 0.1 eV per atom above the lowest, with another gap and another ranking of the magnetic orders.", "The moments on uranium are the spins alone, without the orbital moment, which opposes the spin and is usually as large or larger. The real moments on uranium, and their order, may be quite different, or they may vanish.", "Uranium has no stable isotope, so this crystal is radioactive.", "Its two gaps alone don't show whether spin–orbit coupling has inverted the bands.", "With spin–orbit coupling a gap in r²SCAN+rVV10 is usually too narrow, unless the bands are inverted, so it needn't be nearer the real one than the gap without.", "r²SCAN+rVV10 can choose the wrong magnetic order, or give one to a crystal that really has none."], "structure": {"cell": {"a": 3.898, "b": 7.866, "c": 15.803}, "sites": [["Gd", "2a", 0, 0, 0], ["Gd", "4e", 0.5, 0.2492, 0.1461], ["U", "2a", 0, 0, 0.4922], ["O", "2b", 0.5, 0, 0.0747], ["O", "2b", 0.5, 0, 0.5715], ["O", "4d", 0, 0.2511, 0.5731], ["Br", "2a", 0, 0, 0.2477], ["Br", "2a", 0, 0, 0.7428], ["Br", "4e", 0.5, 0.2386, 0.899]], "relaxed_in": "r²SCAN+rVV10", "before_relaxation": {"source": "a calculated one, made by putting other elements into a structure from the Materials Project or the Crystallography Open Database and relaxing it with the learned potential PET-OMat", "space_group": "Amm2", "cell": {"a": 3.896, "b": 7.859, "c": 17.693}, "sites": [["Gd", "2a", 0, 0, 0], ["Gd", "4e", 0.5, 0.2476, 0.135], ["U", "2a", 0, 0, 0.4997], ["O", "2b", 0.5, 0, 0.0679], ["O", "2b", 0.5, 0, 0.5679], ["O", "4d", 0, 0.247, 0.5671], ["Br", "2a", 0, 0, 0.2279], ["Br", "2a", 0, 0, 0.7269], ["Br", "4e", 0.5, 0.2476, 0.9059]]}}, "values": {"formation_energy_eV_per_atom": -3.09, "energy_above_hull_meV_per_atom": 1, "cohesive_energy_eV_per_atom": 6.11, "band_gap_eV": 0.76, "gap_is_direct": false, "least_direct_gap_eV": 0.81, "density_g_per_cm3": 7.49, "volume_Å3_per_atom": 20.19, "magnetic_order": "antiferromagnetic", "kind_of_order_is_decided_in_this_method": true, "net_moment_μB_per_formula_unit": 0.0, "formation_energy_with_spin_orbit_eV_per_atom": -3.079, "band_gap_with_spin_orbit_eV": 0.55, "dimensions_of_bonding": 2, "is_polar": true, "nearest_neighbours_Å": {"Gd–O": 2.26, "U–O": 2.32, "Gd–Br": 3.14}, "neighbours": {"Gd1": "4 O (2 at 2.27 and 2 at 2.28 Å) and 4 Br at 3.14 Å [1 more Br at 3.91 Å]", "Gd2": "4 O (3 at 2.26 and 1 at 2.30 Å), 6 Br (4 at 3.17 to 3.20 and 2 at 3.91 to 4.00 Å), 6 Gd at 3.60 to 3.95 Å and 2 U at 3.69 Å", "U": "4 O (2 at 2.32 and 2 at 2.35 Å), 6 Br (4 at 3.19, 1 at 3.86 and 1 at 3.96 Å) and 4 Gd at 3.69 Å [2 more Gd at 3.93 Å]", "O1": "4 Gd (2 at 2.26 and 2 at 2.28 Å)", "O2": "2 Gd at 2.30 Å and 2 U at 2.32 Å", "O3": "3 Gd (2 at 2.26 and 1 at 2.27 Å) and 1 U at 2.35 Å", "Br1": "4 Gd at 3.20 Å and 1 U at 3.86 Å", "Br2": "4 Gd at 3.17 Å", "Br3": "4 Gd (2 at 3.14, 1 at 3.91 and 1 at 4.00 Å) and 2 U at 3.19 Å"}, "shortest_distances_of_other_pairs_Å": {"U–U": 3.9}, "lowest_mixture_of_other_formulas": [{"formula": "GdOBr", "space_group": "P4/nmm", "share_of_atoms": 0.75, "formation_energy_eV_per_atom": -3.216, "structure_is_from": "the Materials Project"}, {"formula": "UOBr", "space_group": "P4/nmm", "share_of_atoms": 0.25, "formation_energy_eV_per_atom": -2.718, "structure_is_by_analogy": true}], "energy_above_that_mixture_meV_per_atom": 1}, "notes_on_the_results": {"notes": ["The strongest bonds, judged by their lengths, form layers, and the shortest contact between those is Br–Br at 3.66 Å.", "The formation energy is relative to ferromagnetic hcp Gd, α-U, O₂ molecules and solid Br₂.", "In rougher runs, whose k-points may differ, another magnetic order has nearly the lowest one's energy, and a gap in r²SCAN+rVV10 that is about 0.4 eV narrower.", "Its gap is called direct or indirect in the zone of the magnetic cell, which is twice as large as the crystal's primitive cell and folds its bands. r²SCAN puts the filled 5f levels of uranium too high and the empty ones too low, so the real gap may be much wider than r²SCAN's, as it was by 1.5 to 2 eV in our tests of three dioxides."]}, "run_times": {"relaxation_and_ground_state": ["The learned potential PET-OMat, first guess at the structure, which DFT may not use (12 atoms): 8 s on 4 vCPUs (Intel Xeon).", "r²SCAN+rVV10 single point, 6 runs (12 atoms, spin-polarised): from 64 s (72 k-points, light settings) to 3.2 min (40 k-points) on 4 vCPUs (Intel Xeon), summing to 9.0 min.", "r²SCAN+rVV10 single point, 20 runs (spin-polarised): from 27 s (12 atoms, 72 k-points, light settings) to 11 min (24 atoms, 36 k-points, light settings) on 16 vCPUs, summing to 53 min.", "r²SCAN+rVV10 relaxation, 10 runs (spin-polarised): from 1.9 min (12 atoms, 72 k-points, 8 steps) to 23 min (24 atoms, 36 k-points, 9 steps) on 16 vCPUs, summing to 85 min.", "r²SCAN+rVV10 single point with band energies, 2 runs (24 atoms, 96 k-points, spin-polarised): 14 min (bands at 21 k-points) and 16 min (bands at 78 k-points) on 16 vCPUs (AMD EPYC).", "r²SCAN+rVV10+SOC single point with band energies, 2 runs (24 atoms, 36 k-points): 30 min (bands at 13 k-points) and 85 min (with a search for the band edges) on 16 vCPUs (AMD EPYC).", "Together these used 76 vCPU-hours."]}}